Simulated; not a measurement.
{"formula": "LuBiO4", "space_group": "C2/c", "property": "Seebeck coefficient against doping and temperature", "of": {"carriers": "electrons"}, "method": {"name": "Boltzmann equation at a constant relaxation time, on HSE06's bands with spin–orbit coupling, as our own script fitted them to its levels and r²SCAN's", "program": "The DFT code and BoltzTraP2 26.3.1", "known_error": "In our tests on 16 doped crystals with gaps under 1 eV in r²SCAN, it missed 66 measured coefficients by 20 μV/K in the median, and nine in ten by under 70."}, "notes": ["BoltzTraP2 interpolated the bands from 215 k-points that symmetry leaves distinct, and misses further points near the edges by about 1 meV.", "Each mass is that of one parabolic band with as many electrons and the same conductivity or Seebeck coefficient.", "The values without an axis are for grains of all orientations side by side. In so low a symmetry the axes are the conductivity's principal ones, which are found anew at each doping and temperature.", "While one sign of carrier conducts, the coefficient depends on how the relaxation time changes with energy, and not on its length. The second set of values has scattering in proportion to the density of states, which in doped crystals missed measurements by more, nearly always falling short, and sometimes had the wrong sign.", "The highest power factor is sought among the dopings of 10¹⁷ to 10²¹ per cm³ that give the coefficient the carriers' own sign, and leave the Fermi level within 0.5 eV of the gap.", "Doping only moves the Fermi level in the static crystal's bands, which is crude at 10²¹ per cm³. Phonon drag and polarons are left out, and whether the crystal can be so doped or so heated isn't calculated."], "caution": "Some of these results are doubtful; see the notes after them.", "structure": {"cell": {"a": 7.169, "b": 10.979, "c": 5.201, "beta": 131.8}, "sites": [["Lu", "4e", 0, 0.134, 0.25], ["Bi", "4e", 0, 0.6065, 0.25], ["O", "8f", 0.1824, 0.2807, 0.672], ["O", "8f", 0.248, 0.0279, 0.761]], "relaxed_in": "r²SCAN", "starting_structure": "a calculated one from the Open Quantum Materials Database"}, "values": {"net_doping_per_cm3": [1e+18, 1e+19, 1e+20, 1e+21], "seebeck_coefficient_microvolt_per_K": {"300 K": [-355, -170, -48, null], "600 K": [-445, -251, -93, null], "900 K": [-500, -304, -131, null]}, "seebeck_coefficient_with_scattering_by_density_of_states_microvolt_per_K": {"300 K": [-303, -129, -22, null], "600 K": [-392, -201, -50, null], "900 K": [-442, -248, -78, null]}, "seebeck_coefficient_by_axis_microvolt_per_K": {"best conducting": {"300 K": [-356, -171, -49, null], "600 K": [-446, -253, -95, null], "900 K": [-502, -307, -134, null]}, "second": {"300 K": [-354, -169, -48, null], "600 K": [-442, -248, -93, null], "900 K": [-495, -305, -132, null]}, "third": {"300 K": [-356, -171, -46, null], "600 K": [-445, -252, -89, null], "900 K": [-500, -300, -126, null]}}, "conductivity_over_relaxation_time_1e18_per_ohm_m_s": {"300 K": [0.081, 0.8, 7.0, null], "600 K": [0.077, 0.76, 6.8, null], "900 K": [0.072, 0.71, 6.5, null]}, "conductivity_over_relaxation_time_by_axis_1e18_per_ohm_m_s": {"best conducting": {"300 K": [0.097, 0.96, 8.6, null], "600 K": [0.093, 0.92, 8.3, null], "900 K": [0.088, 0.87, 8.0, null]}, "second": {"300 K": [0.075, 0.73, 6.2, null], "600 K": [0.07, 0.69, 6.0, null], "900 K": [0.064, 0.64, 5.8, null]}, "third": {"300 K": [0.072, 0.71, 6.2, null], "600 K": [0.068, 0.68, 5.9, null], "900 K": [0.064, 0.63, 5.6, null]}}, "fermi_level_above_the_conduction_band_bottom_eV": {"300 K": [-0.04, 0.04, 0.21, null], "600 K": [-0.14, -0.01, 0.2, null], "900 K": [-0.26, -0.07, 0.18, null]}, "conductivity_mass_in_electron_masses": {"300 K": [0.35, 0.35, 0.4, null], "600 K": [0.37, 0.37, 0.42, null], "900 K": [0.39, 0.4, 0.44, null]}, "seebeck_mass_in_electron_masses": {"300 K": [0.34, 0.34, 0.34, null], "600 K": [0.34, 0.34, 0.36, null], "900 K": [0.35, 0.35, 0.36, null]}, "highest_power_factor_over_relaxation_time_1e10_W_per_m_K2_s": {"300 K": 2.4, "600 K": 6.3, "900 K": 11}, "doping_at_that_power_factor_per_cm3": {"300 K": 2e+19, "600 K": 4e+19, "900 K": 9e+19}, "seebeck_coefficient_at_that_power_factor_microvolt_per_K": {"300 K": -138, "600 K": -142, "900 K": -138}, "gap_of_these_bands_eV": 2.07}, "ground_state": {"method": "r²SCAN", "program": "dft", "energy_above_hull_meV_per_atom": 0, "magnetic_order": "none"}, "notes_on_the_results": {"notes": ["The bands are r²SCAN's, corrected by a fit to HSE06's own levels at 56 k-points. Near the edges the fit misses a point that is left out of it by about 20 meV, on average.", "The bands have a gap of 2.07 eV, against a gap of 0.99 eV in r²SCAN with spin–orbit coupling.", "Within 0.3 eV of their bottom, the conduction bands have minima at Γ (one valley). Near the valence band's top the fit misses one of HSE06's own levels by 47 meV.", "A null Seebeck coefficient at one doping is where the Fermi level would lie over 0.5 eV beyond the gap, which wasn't calculated.", "The remaining notes are on the crystal's structure and ground state.", "At its size, the gap in r²SCAN is typically 20 to 40% too narrow, by our tests, and can be under half the real one."]}, "run_times": {"this_property": ["r²SCAN+SOC single point with band energies, 6 runs (12 atoms, 128 k-points): from 20 s (bands at 34 k-points) to 51 s (bands at 100 k-points) on 16 vCPUs, summing to 2.7 min.", "Gaussian-process model of a hybrid's correction to the bands, 4 runs: 2 to 4 s each on 4 vCPUs (Intel Xeon), summing to 10 s.", "HSE06+SOC single point with band energies, 3 runs (12 atoms, 36 k-points, light settings): from 2.0 min (bands at 12 k-points) to 2.1 min (bands at 18 k-points) on 16 vCPUs (AMD EPYC), summing to 6.1 min.", "BoltzTraP2, band interpolation and Boltzmann transport (12 atoms, 10 bands, 215 irreducible k-points): 10 s on 4 vCPUs (Intel Xeon).", "BoltzTraP2, band interpolation and search for valleys (12 atoms, 10 bands, 215 irreducible k-points): 5 s on 4 vCPUs (Intel Xeon).", "Together these used 2.4 vCPU-hours."]}}